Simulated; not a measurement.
{"material": "amorphous Hf₀.₇Si₀.₃O₂ on monolayer MoTe₂", "family": "amorphous insulators on monolayer channels", "design": {"channel": "MoTe2", "host": "Hf", "guest": "Si", "share": 0.3, "nitrogen": 0}, "what": "one periodic stack of amorphous Hf₀.₇Si₀.₃O₂ and monolayer MoTe₂, with two interfaces", "formula": "Hf33Mo12H8O98Si14Te24", "method": "A stack is periodic, with one perfect trigonal prismatic sheet of 12 formula units between the two faces of a film of the insulator. The film was melted and quenched alone by the learned potential PET-MAD, with every mass set to 25 u, and four hydrogens on each face, which extra anions balance (two H₂O in an oxide). Restraints kept it within 21 Å, the anions apart, and each hydrogen on an anion near its face. That potential, with D3's dispersion, laid the sheet on the film and set the stack's height. Then r²SCAN+rVV10 relaxed its atoms for up to about eight steps at Γ, and r²SCAN at one other k-point lined up the sheet and the film's middle by the potentials at their atoms. The insulator's edges are medians over 6 cells of the glass alone, which PET-MAD quenched and r²SCAN relaxed. They are from PBE0 with 1/ε∞ of exact exchange, in one snapshot of PET-MAD's zero-point and 300 K vibrations. The sheet is cut from the 2H crystal, as r²SCAN+rVV10 relaxes that. Its edges are the free sheet's in HSE06, each moved as spin–orbit coupling moves r²SCAN's. The code is our DFT code, but for the crystal, the spin–orbit shifts and the glass's ε∞, which are VASP's.", "check_against_measurements": {"summary": "This method failed its check, against 20 barriers for holes by photoemission on MoS₂ and WS₂ of one or more layers. A change of insulator was 1.31 eV off (root mean square), where 0.5 was allowed and predicting no change gives 1.28. The values were 1.0 eV off, and the worst, one each of TiO₂ and ZnO, 2.5 eV. Three changes of channel on silica were 0.95 eV off, against 0.57. Six conduction edges by internal photoemission were from 0.4 eV too low to 1.4 eV too high. These figures are from before hydrogen was tethered to the anions in the melt. The channel's gap, which the barrier for electrons subtracts, is unchecked, as are the density, the permittivity and the bonds.", "properties": {}}, "caveats": ["The barriers rest on the dipoles of the film's faces, which the potential and the assumed amount of hydrogen set, and the standard errors leave that out. The potential feels no long-range field, and nothing keeps a film unpolarised. So a stack's barriers are for the film's middle, between faces whose own can differ by 2 eV. An insulator that is grown on a sheet may meet it quite differently, and its screening of the sheet's gap isn't included.", "A stack has a gap if r²SCAN gives it over 0.3 eV at its one k-point. The others are averaged in, and the mean is unsound if they are the majority.", "By our own rule, a cell is partly crystallised if its cations' strongest Bragg peak is over half a perfect crystal's. Glassy ones have 0.15 to 0.4 of it, and some lie between.", "The hybrid's gaps of these glasses can miss those of real films by about 2 eV either way. Silica's is 9.9 eV against a measured 8.9 (Afanas'ev and Stesmans, 2000).", "The quick quench leaves defects in some films, such as molecules of water, or silicon with under four anions."], "this_stack": {"electron_barrier_ev": 2.236, "hole_barrier_ev": 3.291, "r2scan_gap_at_one_k_point_ev": 1.519}, "mean_of_all_stacks": {"electron_barrier_ev": 1.743, "hole_barrier_ev": 3.784, "percent_with_a_gap": 100.0}, "partly_crystallised": false, "strongest_bragg_peak_of_the_cations": 0.179, "closest_pair_across_without_hydrogen": {"atoms": "Te–O", "angstrom": 3.1}, "hydrogens_on_no_anion": 0, "oxygens_with_two_or_more_hydrogens": 1, "silicons_with_under_four_anions": 0, "quench_ps": 13.8, "structure_from_learned_potential": {"lattice_angstrom": [[12.271, 0.0, 0.0], [-6.135, 10.627, 0.0], [0.0, 0.0, 25.579]], "sites_fractional": [["Mo", 0.1526, 0.669, 0.0712], ["Te", 0.8173, 0.331, 0.0009], ["Te", 0.8195, 0.3321, 0.142], ["Mo", 0.319, 0.9988, 0.0729], ["Te", 0.9844, 0.6661, 0.0012], ["Te", 0.9858, 0.6663, 0.142], ["Mo", 0.1514, 0.1656, 0.0723], ["Te", 0.8183, 0.832, 0.0016], ["Te", 0.819, 0.8338, 0.1423], ["Mo", 0.3197, 0.4998, 0.0722], ["Te", 0.9855, 0.1649, 0.0011], ["Te", 0.9848, 0.1665, 0.1422], ["Mo", 0.4862, 0.833, 0.0724], ["Te", 0.1525, 0.5006, 0.0021], ["Te", 0.1499, 0.5008, 0.1394], ["Mo", 0.4859, 0.3318, 0.0726], ["Te", 0.1526, 0.9991, 0.0023], ["Te", 0.1512, 0.9987, 0.1426], ["Mo", 0.6526, 0.6661, 0.0725], ["Te", 0.3194, 0.3314, 0.0026], ["Te", 0.3186, 0.3327, 0.1425], ["Mo", 0.8189, 0.9995, 0.0717], ["Te", 0.4868, 0.6661, 0.0026], ["Te", 0.4854, 0.6659, 0.1428], ["Mo", 0.6524, 0.1651, 0.0721], ["Te", 0.3211, 0.8349, 0.0015], ["Te", 0.3194, 0.8323, 0.1429], ["Mo", 0.8195, 0.4985, 0.0718], ["Te", 0.4844, 0.164, 0.0028], ["Te", 0.4863, 0.1653, 0.1428], ["Mo", 0.9847, 0.8324, 0.072], ["Te", 0.6518, 0.498, 0.0023], ["Te", 0.6532, 0.499, 0.1423], ["Mo", 0.9837, 0.3311, 0.0709], ["Te", 0.6522, 0.9987, 0.0016], ["Te", 0.6531, 0.9991, 0.1426], ["O", 0.2282, 0.592, 0.5842], ["Hf", 0.3314, 0.5484, 0.3029], ["O", 0.5835, 0.3057, 0.6562], ["Hf", 0.1653, 0.0639, 0.6962], ["O", 0.7674, 0.7014, 0.4786], ["Si", 0.9373, 0.8359, 0.7633], ["Hf", 0.1429, 0.5031, 0.7313], ["O", 0.3057, 0.6328, 0.4905], ["O", 0.7334, 0.4039, 0.7868], ["O", 0.7508, 0.1152, 0.6282], ["O", 0.8912, 0.9043, 0.8045], ["Hf", 0.3659, 0.6748, 0.6348], ["Si", 0.9968, 0.5921, 0.6746], ["O", 0.4059, 0.1792, 0.4927], ["O", 0.0809, 0.6407, 0.7289], ["Hf", 0.4845, 0.0623, 0.5052], ["Hf", 0.8975, 0.2972, 0.6453], ["O", 0.7441, 0.8719, 0.2783], ["O", 0.6784, 0.2142, 0.3482], ["O", 0.4028, 0.9696, 0.3219], ["O", 0.6439, 0.2536, 0.5057], ["O", 0.1067, 0.6175, 0.8765], ["O", 0.8125, 0.3598, 0.6001], ["O", 0.2583, 0.6566, 0.3283], ["Hf", 0.9376, 0.4922, 0.4737], ["O", 0.3159, 0.8933, 0.7121], ["O", 0.0885, 0.6063, 0.4334], ["O", 0.6248, 0.7957, 0.4565], ["O", 0.2837, 0.4302, 0.5427], ["Hf", 0.7337, 0.9944, 0.5717], ["O", 0.0262, 0.2902, 0.7152], ["O", 0.5863, 0.9615, 0.2694], ["O", 0.7839, 0.2352, 0.7172], ["Hf", 0.4026, 0.9909, 0.646], ["O", 0.2372, 0.5178, 0.7954], ["O", 0.1649, 0.0701, 0.551], ["O", 0.0279, 0.6893, 0.2884], ["O", 0.8231, 0.6899, 0.5996], ["Si", 0.2139, 0.5132, 0.5308], ["Hf", 0.4448, 0.6188, 0.4404], ["Hf", 0.8891, 0.2408, 0.7822], ["Hf", 0.6688, 0.0133, 0.6965], ["O", 0.1935, 0.217, 0.7359], ["Hf", 0.2254, 0.1243, 0.4703], ["O", 0.5346, 0.1482, 0.7966], ["Hf", 0.9377, 0.7698, 0.3187], ["O", 0.7041, 0.921, 0.8409], ["O", 0.9167, 0.7085, 0.7907], ["Hf", 0.6201, 0.2651, 0.7389], ["O", 0.6119, 0.2647, 0.891], ["O", 0.4865, 0.6037, 0.3634], ["Hf", 0.6415, 0.6921, 0.306], ["Hf", 0.5291, 0.8808, 0.8369], ["O", 0.134, 0.1884, 0.6458], ["O", 0.521, 0.8827, 0.751], ["Hf", 0.8481, 0.2527, 0.3584], ["O", 0.0884, 0.9283, 0.3384], ["Si", 0.6694, 0.7345, 0.5043], ["O", 0.2568, 0.4513, 0.8868], ["O", 0.1946, 0.8165, 0.3889], ["O", 0.6121, 0.9886, 0.5137], ["O", 0.3145, 0.6785, 0.7105], ["O", 0.7541, 0.2024, 0.8323], ["Hf", 0.4756, 0.4053, 0.3577], ["Si", 0.9439, 0.6865, 0.576], ["O", 0.7128, 0.821, 0.5554], ["O", 0.8765, 0.124, 0.5274], ["O", 0.109, 0.9576, 0.4411], ["O", 0.5424, 0.0231, 0.8763], ["O", 0.6533, 0.5295, 0.342], ["O", 0.3442, 0.1304, 0.6721], ["O", 0.3287, 0.782, 0.8049], ["Hf", 0.9671, 0.2335, 0.4655], ["Hf", 0.7521, 0.6144, 0.4103], ["Hf", 0.5756, 0.3562, 0.4715], ["Hf", 0.6394, 0.2986, 0.583], ["O", 0.7949, 0.0378, 0.7525], ["O", 0.4788, 0.7117, 0.2801], ["O", 0.5142, 0.1095, 0.5836], ["O", 0.2541, 0.9372, 0.6], ["O", 0.7648, 0.4742, 0.4499], ["Hf", 0.6386, 0.9652, 0.4337], ["O", 0.8131, 0.1028, 0.4208], ["Hf", 0.4905, 0.1319, 0.3602], ["O", 0.0291, 0.4813, 0.6617], ["O", 0.2758, 0.477, 0.421], ["Si", 0.364, 0.8133, 0.7427], ["O", 0.0264, 0.6839, 0.6264], ["Si", 0.1317, 0.9413, 0.5832], ["O", 0.2848, 0.2695, 0.4188], ["O", 0.9227, 0.5769, 0.5363], ["Hf", 0.8301, 0.8373, 0.6364], ["Hf", 0.0492, 0.1575, 0.571], ["Hf", 0.264, 0.6263, 0.8539], ["O", 0.9682, 0.4329, 0.3367], ["O", 0.6324, 0.9144, 0.356], ["O", 0.5334, 0.0507, 0.427], ["O", 0.0202, 0.2876, 0.601], ["O", 0.5275, 0.6111, 0.514], ["O", 0.828, 0.1177, 0.307], ["O", 0.4033, 0.358, 0.637], ["O", 0.5276, 0.2953, 0.3991], ["O", 0.5696, 0.4098, 0.55], ["O", 0.7867, 0.6853, 0.2609], ["O", 0.484, 0.3149, 0.7363], ["O", 0.2201, 0.4621, 0.2441], ["O", 0.4835, 0.6183, 0.6201], ["O", 0.4262, 0.7818, 0.4097], ["Si", 0.835, 0.9962, 0.809], ["Si", 0.7112, 0.9779, 0.2977], ["O", 0.4841, 0.503, 0.2772], ["O", 0.0548, 0.9387, 0.6373], ["O", 0.2835, 0.3735, 0.3361], ["O", 0.8842, 0.3299, 0.4371], ["O", 0.7846, 0.7626, 0.3611], ["Si", 0.6117, 0.1626, 0.8498], ["Si", 0.1763, 0.9411, 0.3884], ["O", 0.9238, 0.6566, 0.3783], ["O", 0.696, 0.8908, 0.6509], ["Hf", 0.9007, 0.5448, 0.7742], ["O", 0.8563, 0.812, 0.7096], ["O", 0.5552, 0.0889, 0.6936], ["Si", 0.1552, 0.29, 0.693], ["O", 0.0704, 0.4275, 0.5057], ["O", 0.9046, 0.0028, 0.5983], ["O", 0.3117, 0.0683, 0.3956], ["O", 0.4377, 0.7324, 0.8808], ["Hf", 0.2709, 0.7592, 0.4472], ["O", 0.0365, 0.8214, 0.5482], ["O", 0.9852, 0.432, 0.7833], ["O", 0.2396, 0.4408, 0.6841], ["Hf", 0.4485, 0.4751, 0.5761], ["O", 0.3266, 0.8972, 0.4952], ["O", 0.4531, 0.8597, 0.6293], ["O", 0.9392, 0.1371, 0.8266], ["O", 0.1044, 0.1959, 0.4929], ["O", 0.0835, 0.9342, 0.749], ["O", 0.4466, 0.2491, 0.3097], ["Si", 0.2145, 0.3397, 0.394], ["Si", 0.4468, 0.2859, 0.6761], ["O", 0.8565, 0.5318, 0.6988], ["Hf", 0.0713, 0.6155, 0.347], ["Hf", 0.4522, 0.843, 0.3225], ["O", 0.063, 0.2692, 0.395], ["O", 0.5441, 0.4967, 0.4341], ["H", 0.4782, 0.4597, 0.245], ["H", 0.3862, 0.2145, 0.2818], ["H", 0.7735, 0.6027, 0.2529], ["H", 0.1446, 0.3818, 0.2456], ["H", 0.086, 0.6625, 0.9017], ["H", 0.6427, 0.3453, 0.8744], ["H", 0.2921, 0.4291, 0.9161], ["H", 0.2509, 0.4001, 0.8569]]}, "structure_after_r2scan": {"lattice_angstrom": [[12.271, 0.0, 0.0], [-6.135, 10.627, 0.0], [0.0, 0.0, 25.579]], "sites_fractional": [["Mo", 0.1682, 0.7243, 0.0686], ["Te", 0.8335, 0.3854, 0.9978], ["Te", 0.8352, 0.3862, 0.1393], ["Mo", 0.3341, 0.0531, 0.0704], ["Te", 0.0006, 0.7214, 0.9984], ["Te", 0.0009, 0.7204, 0.1395], ["Mo", 0.1661, 0.2195, 0.0696], ["Te", 0.833, 0.8863, 0.9989], ["Te", 0.8344, 0.8875, 0.1405], ["Mo", 0.3364, 0.5561, 0.0694], ["Te", 0.0003, 0.2191, 0.9986], ["Te", 0.0003, 0.2212, 0.1396], ["Mo", 0.5014, 0.8864, 0.0698], ["Te", 0.1697, 0.5581, 0.9991], ["Te", 0.1673, 0.5568, 0.1381], ["Mo", 0.5018, 0.3845, 0.069], ["Te", 0.1675, 0.0532, 0.9996], ["Te", 0.1659, 0.0527, 0.1401], ["Mo", 0.6684, 0.7204, 0.0702], ["Te", 0.3348, 0.3865, 0.0005], ["Te", 0.336, 0.387, 0.1388], ["Mo", 0.8344, 0.0535, 0.0693], ["Te", 0.5044, 0.7213, 0.9996], ["Te", 0.5016, 0.7203, 0.1408], ["Mo", 0.6674, 0.2199, 0.069], ["Te", 0.3367, 0.8897, 0.9989], ["Te", 0.3346, 0.8863, 0.1405], ["Mo", 0.8362, 0.5527, 0.0687], ["Te", 0.4986, 0.217, 0.9992], ["Te", 0.5017, 0.2196, 0.1403], ["Mo", 0.9993, 0.8862, 0.0693], ["Te", 0.6684, 0.5532, 0.9992], ["Te", 0.6683, 0.5512, 0.1388], ["Mo", 0.0009, 0.3871, 0.0683], ["Te", 0.6675, 0.0527, 0.9987], ["Te", 0.6683, 0.0541, 0.14], ["O", 0.2265, 0.5785, 0.5846], ["Hf", 0.3266, 0.5302, 0.301], ["O", 0.598, 0.3038, 0.6566], ["Hf", 0.1808, 0.069, 0.7022], ["O", 0.7685, 0.6865, 0.4754], ["Si", 0.9275, 0.8307, 0.7607], ["Hf", 0.1335, 0.4887, 0.7345], ["O", 0.3041, 0.6157, 0.4905], ["O", 0.7507, 0.4276, 0.8054], ["O", 0.7561, 0.0883, 0.6345], ["O", 0.8396, 0.8664, 0.7957], ["Hf", 0.3532, 0.6453, 0.6397], ["Si", 0.9736, 0.5676, 0.6839], ["O", 0.4017, 0.1594, 0.4939], ["O", 0.0691, 0.6251, 0.7351], ["Hf", 0.4756, 0.0412, 0.5088], ["Hf", 0.8923, 0.2764, 0.6475], ["O", 0.7408, 0.8549, 0.2814], ["O", 0.6757, 0.1945, 0.3516], ["O", 0.4006, 0.9523, 0.3242], ["O", 0.6389, 0.2338, 0.5057], ["O", 0.0569, 0.6136, 0.8604], ["O", 0.8134, 0.3343, 0.5969], ["O", 0.254, 0.6378, 0.329], ["Hf", 0.9376, 0.475, 0.4759], ["O", 0.3002, 0.8882, 0.7136], ["O", 0.083, 0.586, 0.4332], ["O", 0.6234, 0.781, 0.4548], ["O", 0.2853, 0.4167, 0.5439], ["Hf", 0.7357, 0.9802, 0.5722], ["O", 0.0344, 0.2818, 0.7176], ["O", 0.5845, 0.9446, 0.2701], ["O", 0.7955, 0.2583, 0.7193], ["Hf", 0.4041, 0.9839, 0.6497], ["O", 0.242, 0.5268, 0.7973], ["O", 0.1666, 0.0562, 0.5517], ["O", 0.0265, 0.6739, 0.2877], ["O", 0.8088, 0.6619, 0.5953], ["Si", 0.2142, 0.4983, 0.5315], ["Hf", 0.4445, 0.6016, 0.4395], ["Hf", 0.8805, 0.2266, 0.782], ["Hf", 0.6323, 0.9598, 0.6928], ["O", 0.2233, 0.2368, 0.7352], ["Hf", 0.2226, 0.1063, 0.4709], ["O", 0.564, 0.1806, 0.7861], ["Hf", 0.9354, 0.7534, 0.3176], ["O", 0.6747, 0.9057, 0.8404], ["O", 0.9295, 0.7165, 0.791], ["Hf", 0.668, 0.3263, 0.741], ["O", 0.6078, 0.2618, 0.8868], ["O", 0.4818, 0.5832, 0.3627], ["Hf", 0.6375, 0.6734, 0.3054], ["Hf", 0.5001, 0.8668, 0.8376], ["O", 0.1404, 0.1799, 0.6488], ["O", 0.4924, 0.8577, 0.7543], ["Hf", 0.8466, 0.2362, 0.3605], ["O", 0.0838, 0.9111, 0.34], ["Si", 0.6725, 0.7217, 0.5013], ["O", 0.2086, 0.435, 0.8885], ["O", 0.1884, 0.797, 0.389], ["O", 0.611, 0.9724, 0.5165], ["O", 0.2907, 0.6661, 0.7115], ["O", 0.7547, 0.1955, 0.8348], ["Hf", 0.4701, 0.3857, 0.3574], ["Si", 0.9404, 0.6686, 0.5798], ["O", 0.7239, 0.814, 0.5506], ["O", 0.881, 0.1102, 0.5314], ["O", 0.1044, 0.9381, 0.443], ["O", 0.5197, 0.0226, 0.864], ["O", 0.6479, 0.508, 0.3415], ["O", 0.3635, 0.1318, 0.6792], ["O", 0.297, 0.7716, 0.8061], ["Hf", 0.9671, 0.2174, 0.4677], ["Hf", 0.7498, 0.5935, 0.4085], ["Hf", 0.5746, 0.3386, 0.4718], ["Hf", 0.6409, 0.2835, 0.5828], ["O", 0.7633, 0.02, 0.7502], ["O", 0.477, 0.6945, 0.2809], ["O", 0.5212, 0.0972, 0.5861], ["O", 0.2783, 0.9352, 0.5906], ["O", 0.7648, 0.4573, 0.4515], ["Hf", 0.6356, 0.9513, 0.435], ["O", 0.8108, 0.0861, 0.4244], ["Hf", 0.487, 0.1128, 0.3628], ["O", 0.0132, 0.4634, 0.6679], ["O", 0.2755, 0.457, 0.4234], ["Si", 0.3369, 0.7981, 0.7443], ["O", 0.0011, 0.6599, 0.6358], ["Si", 0.1479, 0.9343, 0.586], ["O", 0.2801, 0.249, 0.418], ["O", 0.9337, 0.5663, 0.539], ["Hf", 0.8147, 0.8095, 0.6323], ["Hf", 0.0506, 0.1408, 0.5743], ["Hf", 0.2309, 0.6151, 0.8561], ["O", 0.9629, 0.4155, 0.3379], ["O", 0.6292, 0.9034, 0.3576], ["O", 0.5283, 0.0344, 0.4304], ["O", 0.023, 0.272, 0.6055], ["O", 0.5319, 0.5997, 0.5142], ["O", 0.8267, 0.1018, 0.3092], ["O", 0.4099, 0.3475, 0.6363], ["O", 0.5223, 0.2771, 0.3999], ["O", 0.5686, 0.3934, 0.5491], ["O", 0.7837, 0.6704, 0.2605], ["O", 0.5146, 0.35, 0.7341], ["O", 0.2144, 0.4499, 0.2426], ["O", 0.4793, 0.6027, 0.6206], ["O", 0.424, 0.763, 0.4084], ["Si", 0.8021, 0.9718, 0.8053], ["Si", 0.7091, 0.9627, 0.2994], ["O", 0.478, 0.4831, 0.2766], ["O", 0.0987, 0.9455, 0.6436], ["O", 0.2779, 0.3582, 0.3364], ["O", 0.8837, 0.3131, 0.4392], ["O", 0.7799, 0.7409, 0.3606], ["Si", 0.6111, 0.1665, 0.8431], ["Si", 0.1711, 0.922, 0.3899], ["O", 0.921, 0.6381, 0.3766], ["O", 0.6812, 0.8541, 0.6451], ["Hf", 0.9242, 0.5548, 0.7937], ["O", 0.862, 0.7927, 0.703], ["O", 0.562, 0.0676, 0.6893], ["Si", 0.1657, 0.2909, 0.6921], ["O", 0.0701, 0.4108, 0.5075], ["O", 0.9107, 0.9818, 0.6028], ["O", 0.3069, 0.0484, 0.3975], ["O", 0.3976, 0.7238, 0.8848], ["Hf", 0.2676, 0.7384, 0.4453], ["O", 0.0375, 0.8089, 0.5578], ["O", 0.9888, 0.4173, 0.7901], ["O", 0.2407, 0.4437, 0.6812], ["Hf", 0.4521, 0.4635, 0.5753], ["O", 0.3233, 0.8752, 0.4929], ["O", 0.45, 0.8393, 0.6422], ["O", 0.9189, 0.107, 0.8217], ["O", 0.1049, 0.1814, 0.4952], ["O", 0.0675, 0.9517, 0.7545], ["O", 0.4441, 0.2296, 0.311], ["Si", 0.211, 0.3217, 0.3944], ["Si", 0.4631, 0.2883, 0.6781], ["O", 0.8394, 0.5053, 0.7137], ["Hf", 0.0669, 0.5979, 0.3463], ["Hf", 0.4498, 0.8258, 0.3226], ["O", 0.0593, 0.2522, 0.3966], ["O", 0.5421, 0.4797, 0.4342], ["H", 0.4732, 0.443, 0.2435], ["H", 0.3991, 0.2008, 0.2785], ["H", 0.7722, 0.5911, 0.2481], ["H", 0.1531, 0.3648, 0.2338], ["H", 0.0538, 0.6773, 0.8818], ["H", 0.6532, 0.3468, 0.873], ["H", 0.2487, 0.423, 0.9194], ["H", 0.2244, 0.3942, 0.8593]]}, "definitions": "The barrier for holes is the channel's valence edge less the insulator's, and that for electrons is the insulator's conduction edge less the channel's. By our own rule, the glass's valence edge passes over one filled level for every 20 anions, which in oxides usually puts it 0.2 to 0.7 eV under the highest, and with nitrogen can put it further. Its conduction edge passes over up to as many empty levels that are spread over fewer than ten atoms.", "run_times": ["r²SCAN and HSE06 on the channel in our DFT code, 2 runs (3 to 12 atoms): 17 to 235 s each on 16 vCPUs (AMD EPYC, Intel Xeon).", "melt, quench and vibrations of the glass with PET-MAD, 6 runs (102 atoms): 1,969 to 2,621 s each on 4 vCPUs (AMD EPYC).", "r²SCAN relaxation of the glass in our DFT code, 6 runs (102 atoms): 174 to 953 s each on 16 vCPUs (AMD EPYC, Intel Xeon).", "levels of the glass in our DFT code, once with HSE06 and twice with dielectric-dependent PBE0, 6 runs (102 atoms): 341 to 704 s each on 16 vCPUs (AMD EPYC, Intel Xeon).", "melt and quench of the film with PET-MAD, 16 runs (153 atoms): 991 to 2,753 s each on 4 vCPUs (AMD EPYC, Intel Xeon).", "relaxation of the sheet on the film with PET-MAD and D3, 16 runs (189 atoms): 344 to 737 s each on 4 vCPUs (AMD EPYC, Intel Xeon).", "r²SCAN+rVV10 relaxation of the stack in our DFT code, 16 runs (189 atoms): 135 to 258 s each on 16 vCPUs (AMD EPYC, Intel Xeon)."]}